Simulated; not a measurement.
{"formula": "LaPdBi", "space_group": "F-43m", "property": "infrared spectrum", "method": {"name": "r²SCAN+rVV10, from the harmonic vibrations at Γ and the Born charges, with the response to a field in r²SCAN", "program": "dft", "known_error": "In our tests of r²SCAN on 200 measured infrared and Raman lines of 41 crystals, half of the frequencies were within 1.6% and nine in ten within 7%, soft ones worst, but no intensity was compared with a measurement."}, "notes": ["By symmetry, the optical modes are 2T2, seen in both Raman and infrared spectra.", "Only a few kinds of bond are examined in naming a mode's motion, so it may also stretch others.", "The lines are at their harmonic, transverse frequencies. Stability away from Γ wasn't calculated. Intensities are areas, averaged over directions and for a mole of the formula as it's written. A relative one has the largest as 100. Only the main shares of the kinetic energy are given.", "The remaining notes are on the crystal's structure and ground state.", "The ground state's two gaps alone don't show whether spin–orbit coupling has inverted the bands.", "Without spin–orbit coupling, the gap in r²SCAN+rVV10 of a compound of Pb, Bi or Po can be far wider than the real one, as it is in PbTe and Bi₂Te₃.", "With spin–orbit coupling a gap in r²SCAN+rVV10 is usually too narrow, unless the bands are inverted, so it needn't be nearer the real one than the gap without."], "caution": "Some of these results are doubtful; see the notes after them.", "structure": {"cell": {"a": 6.888}, "sites": [["La", "4a", 0, 0, 0], ["Pd", "4c", 0.25, 0.25, 0.25], ["Bi", "4b", 0.5, 0.5, 0.5]], "relaxed_in": "r²SCAN+rVV10", "starting_structure": "a calculated one from the Materials Project"}, "values": {"infrared_active_lines": 2, "strongest_line_cm-1": 130, "its_intensity_km_per_mol": 193, "total_intensity_km_per_mol": 195, "highest_polar_longitudinal_frequency_cm-1": 138, "lines": [{"frequency_cm-1": 103, "symmetry": "T2", "relative_intensity": 1, "raman_active": true, "kinetic_energy": "Pd 65%, Bi 35%", "motion": "stretches Pd–Bi"}, {"frequency_cm-1": 130, "symmetry": "T2", "relative_intensity": 100, "raman_active": true, "kinetic_energy": "La 69%, Bi 19%"}]}, "ground_state": {"method": "r²SCAN+rVV10", "program": "dft", "energy_above_hull_meV_per_atom": 0, "magnetic_order": "none"}, "notes_on_the_results": {"notes": ["The Born charges, as means over directions and each element's atoms, are 2.51 for La, −1.14 for Pd and −1.37 for Bi. A flat surface's strongest phonon polariton, at which the permittivity is −1, lies at 138 cm⁻¹.", "Spin–orbit coupling more than halves the gap in r²SCAN+rVV10, so these values, which leave it out, may be far off."]}, "run_times": {"this_property": ["r²SCAN+rVV10 finite-difference Γ-point phonons with their ground state (3 atoms, 8×8×8 k-mesh): 30 s on 4 vCPUs (AMD EPYC).", "r²SCAN DFPT permittivity and Born charges with their ground state (3 atoms, 8×8×8 k-mesh, 12×12×12 k-mesh for the density and further k-points of its own for the field's response): 72 s on 4 vCPUs (AMD EPYC).", "Together these used 6.8 vCPU-minutes."]}}